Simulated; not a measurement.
{"formula": "LaNiGe2", "space_group": "Cmmm", "property": "electric field gradients and quadrupole couplings", "method": {"name": "r²SCAN", "program": "our DFT code", "known_error": "In our tests on 74 crystals, 83 quadrupole couplings of various elements lay typically 10% from the measured ones, and within 25% four times in five, though small ones can be far off."}, "notes": ["The gradients are for atoms at rest. Vzz is the tensor's principal value of largest size. A coupling is the size of eQVzz/h, for the isotope's tabulated quadrupole moment Q (Stone, IAEA, INDC(NDS)-0833, 2021). A site's number counts its element's sites in the structure's order.", "The gradient at Ni is less sure than the known error says. In our repeats of gradients over 0.3 × 10²¹ V/m² that passed our other checks, our DFT code's and VASP's sizes differed by over a quarter at 17 of 48 sites of Ni and 12 of 44 of Ir, against 4% of all others."], "caution": "Some of these results are doubtful; see the notes after them.", "structure": {"cell": {"a": 4.209, "b": 17.087, "c": 4.327}, "sites": [["La", "4i", 0, 0.3556, 0], ["Ni", "4j", 0, 0.0715, 0.5], ["Ge", "2a", 0, 0, 0], ["Ge", "2c", 0.5, 0, 0.5], ["Ge", "4j", 0, 0.2083, 0.5]], "relaxed_in": "r²SCAN", "starting_structure": "a calculated one from the Alexandria database"}, "values": {"sites": {"La": {"Vzz_1e21_V_per_m2": -3.13, "asymmetry": 0.04, "Vzz_axis": "along a", "isotope": "139La", "quadrupole_coupling_size_MHz": 15.6, "highest_NQR_line_MHz": 3.34}, "Ni": {"Vzz_1e21_V_per_m2": -1.46, "asymmetry": 0.17, "isotope": "61Ni", "quadrupole_coupling_size_MHz": 5.7, "highest_NQR_line_MHz": 2.87}, "Ge1": {"Vzz_1e21_V_per_m2": -13.2, "asymmetry": 0.71, "isotope": "73Ge", "quadrupole_coupling_size_MHz": 62.4, "highest_NQR_line_MHz": 9.96}, "Ge2": {"Vzz_1e21_V_per_m2": 15.0, "asymmetry": 0.62, "isotope": "73Ge", "quadrupole_coupling_size_MHz": 71.1, "highest_NQR_line_MHz": 11.5}, "Ge3": {"Vzz_1e21_V_per_m2": 10.3, "asymmetry": 0.39, "isotope": "73Ge", "quadrupole_coupling_size_MHz": 49.0, "highest_NQR_line_MHz": 8.06}}}, "ground_state": {"method": "r²SCAN", "program": "our DFT code", "energy_above_hull_meV_per_atom": 63, "magnetic_order": "none"}, "notes_on_the_results": {"notes": ["At Ni, Ge1, Ge2 and Ge3, a coarser mesh of k-points may change the gradient by up to a quarter, or by 0.04 × 10²¹ V/m² where it is small.", "The remaining notes are on the crystal's structure and ground state.", "The crystal lies 63 meV per atom above another structure of this formula, one from the Materials Project in space group Cmcm."]}, "run_times": {"this_property": ["Our DFT code, r²SCAN single point with electric field gradients, 2 runs (8 atoms): 27 s (1,200 k-points) and 37 s (2,560 k-points) on 16 vCPUs (Intel Xeon)."]}}